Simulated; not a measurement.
{"property": "binding of a point defect to a dislocation", "host": "GaN", "host_structure": "wurtzite", "dislocation": "threading screw (c-type) dislocation", "burgers_vector": "[0001], 5.18 Å long", "line": "[0001]", "form": "a bonding that the learned potential proposed", "defect": "N vacancy", "series": ["Substitutes for N, and its vacancy, at the threading screw (c-type) dislocation in GaN, by defect", "N vacancy at the dislocations of GaN, by dislocation"], "definition": "The defect's energy in the perfect crystal less that at its best place found at the core, each over the same cell without it, so that a positive value means attraction. The defect is defined by the atoms added and removed, and may take any shape. The main value has the Fermi level at the middle of each method's own gap, and on each side the charge that HSE06 makes stable there, among those found. The cores' own bands keep their filling.", "cell": "A periodic cell of 672 atoms, 10.4 Å long along the line, has two straight dislocations of opposite sign. Each lies 18 Å from the nearest other, and the cell was strained to cancel its mean stress, except along the line. One dislocation takes the defect.", "method": "Plane-wave PAW DFT in our DFT code, at 0 K, with no vibrations or spin–orbit coupling. Every run has a cutoff of 330 eV (the middle of its fade, and below the program's default for many elements) and Gaussian smearing of 0.01 eV. r²SCAN relaxed the structures, at its own lattice. The values in HSE06 and a dielectric-dependent r²SCAN hybrid (18.4% exact exchange, which is 1/ε∞ in r²SCAN) are single points on those. Each supercell's energy follows our DFT code's search for lower electronic states, magnetic ones included. The reference is a perfect supercell of 672 atoms with the same length along the line. Forces are under 0.02 eV/Å, at the k-point (¼, ¼, ¼). Charged cells have Kumagai and Oba's correction, with r²SCAN's static permittivity (a mean of 9.9), and the two cells are aligned by the potential at the atoms farthest from the cores. A charge counts only where our own test finds its carriers bound to the defect, and not spread through the cell or along a core. A carrier that only a hybrid's own relaxation would trap is missed.", "search": "At the core the learned potential PET-MAD made 62 relaxations, from unlike sites and from random leaps. At each charge of the main search another learned potential relaxed 42 starts. In 192 more in all, a neighbour had filled the vacancy. DFT relaxed 40 structures: the lowest of those and some sites picked for their strain or bonding, and at other charges its own lowest and some with a bond opened. The perfect crystal was searched likewise, with 7 in DFT.", "known_errors": "This kind of calculation missed its small check against measurements. In Si, r²SCAN binds neutral O 44% and neutral B 90% more strongly than measured, and neutral Au 53% more weakly, though measurements average over sites. A weaker check of sites, mostly against images of nitride alloys, passed with 9 of 10: in eight cases in GaN, AlN and diamond (four from one experiment) r²SCAN puts the solute on the observed side of the core, as its size alone would, and in GaN it picks the dislocation that gathers more Al, but not the one that gathers more Mg. Binding energies in other hosts, and the charge levels, are unchecked. In 15 repeats, a cell with 1.8 times the atoms changed r²SCAN's binding by 0.025 eV (3%) on average, and by up to 0.08 eV (20%) for a charged dopant in GaAs. In 5, a longer line changed it by 0.016 eV (1%) on average. In 29 random cases, two searches from different seeds, one twice as wide and neither with exchanges of atoms, gave main values within 0.05 eV in 25. For a vacancy and an interstitial in SiC they differed by 0.6 and 0.7 eV (19 and 66%). In 6 cases the energy at some charge differed by over 0.1 eV, so the other charges and the levels are less sure. On 67 bindings in 14 semiconductors, r²SCAN in VASP differed by 0.024 eV (2%) on average, and at most by 0.18 eV (43%), for Cu in InP. That leaves out five in which VASP ended in another spin state, and those in which it gave no value. In 58 tests of r²SCAN, PBEsol and RPBE on small cells, these settings gave forces within 0.5% of those at 600 eV with the default cores.", "charge": {"at_the_core": 1, "in_the_perfect_crystal": 1}, "binding_energy_eV": {"r²SCAN": 3.02, "HSE06": 2.91, "dielectric-dependent r²SCAN hybrid": 3.22}, "agreement": "All find attraction. They span 0.31 eV, or 10% of their mean size.", "by_charge": {"+3": {"r²SCAN at the core": "leaves holes in a band", "r²SCAN in the perfect crystal": "4 Ga at 2.37–2.39 Å from the defect's middle, 0.0 μB, and metastable, as freeing carriers to a band gains 0.22 eV"}, "+2": {"r²SCAN at the core": "leaves holes in a band", "r²SCAN in the perfect crystal": "4 Ga at 2.14–2.18 Å from the defect's middle, 1.0 μB, and metastable, as freeing carriers to a band gains 0.13 eV"}, "+1": {"r²SCAN at the core": "1 N at 1.59 Å from the defect's middle, 0.0 μB", "r²SCAN in the perfect crystal": "4 Ga at 1.96–1.98 Å from the defect's middle, 0.0 μB", "binding_eV": {"r²SCAN": 3.02, "HSE06": 2.91}}, "0": {"r²SCAN at the core": "2 N + 2 Ga at 1.77–2.15 Å from the defect's middle, 1.0 μB", "r²SCAN in the perfect crystal": "4 Ga at 1.86–1.91 Å from the defect's middle, 1.0 μB, and metastable, as freeing carriers to a band gains 0.07 eV"}, "−1": {"r²SCAN at the core": "3 N + 2 Ga at 1.85–2.23 Å from the defect's middle, 0.0 μB", "r²SCAN in the perfect crystal": "not calculated"}, "−2": {"r²SCAN at the core": "2 Ga + 1 N at 1.31–1.94 Å from the defect's middle, 1.0 μB, but not stable while the clean core is neutral, so the core itself may hold these carriers", "r²SCAN in the perfect crystal": "not calculated"}, "−3": {"r²SCAN at the core": "2 Ga + 1 N at 1.26–1.95 Å from the defect's middle, 0.0 μB, but not stable while the clean core is neutral, so the core itself may hold these carriers", "r²SCAN in the perfect crystal": "not calculated"}}, "charge_levels": {"about": "Transitions between the charges that count, in eV above the perfect crystal's valence edge, so with no shallow, hydrogen-like ones. HSE06 has only the charges that r²SCAN makes stable in or near its gap, at the core or in the crystal. The core's are given only within the window in which the clean core stays neutral, as judged by the clean array's bands and by opening a bond to trap two carriers, with like trials of one.", "r²SCAN": {"crystal's_gap": 2.37, "in_the_perfect_crystal": "none found", "window": [1.02, 2.25], "at_the_core": {"+1/0": 1.53, "0/−1": 1.7}, "binding_eV_with_the_Fermi_level_at_the_window's_ends": [3.02, 4.29]}, "HSE06": {"crystal's_gap": 3.21, "in_the_perfect_crystal": {"+3/+1": 0.42, "+1/0": 3.1}, "window": [1.36, 3.07], "at_the_core": {"+1/0": 2.12, "0/−1": 2.24}, "binding_eV_with_the_Fermi_level_at_the_window's_ends": [2.91, 4.68]}}, "by_place": {"about": "r²SCAN's binding at each unlike place that it relaxed, with the charge +1 there and in the perfect crystal. A vacancy that hopped has no volume here.", "columns": ["x from the core's middle (Å)", "y", "the clean site's volume (% over the crystal's)", "nearest atoms", "binding (eV)"], "rows": [[0.1, -0.5, -3.9, "1 N at 1.59 Å from the defect's middle", 3.02], [0.1, -0.5, null, "1 N at 1.59 Å from the defect's middle", 3.02], [0.2, -0.8, null, "1 Ga + 2 N at 1.25–2.02 Å from the defect's middle", 2.97], [1.8, 0.2, 7.3, "3 Ga at 1.73–2.07 Å from the defect's middle", 2.81], [1.8, 2.2, 0.3, "3 Ga at 1.70–2.11 Å from the defect's middle", 2.72], [-1.2, 0.2, -11.1, "1 N + 2 Ga at 1.91–2.16 Å from the defect's middle", 2.57], [-9.3, 8.5, 0.0, "4 Ga at 1.95–1.98 Å from the defect's middle", 0.0, "between the dislocations"]]}, "structures_in_r²SCAN": {"about": "Of the main states. Atoms are given in Å from the middle of the defect, with z along the line, and at the core y normal to {1-100}. The crystal's nearest neighbours are 1.95 Å apart.", "clean_core": {"period_ang": 5.18, "in_5.18_ang_of_line": {"rings_of_3_4_5_or_7_atoms": {"4": 2, "7": 12}, "atoms_without_their_four_usual_neighbours": {"Ga bonded to 1 Ga and 3 N": 2, "N bonded to 3 Ga and 1 N": 2}}, "shortest_and_longest_bonds_ang": {"Ga–N": [1.88, 2.18], "Ga–Ga": [2.25, 2.25], "N–N": [1.48, 1.48]}, "least_and_greatest_bond_angle_deg": [73, 135]}, "at_the_core": {"ang_from_the_core's_middle": 0.5, "clean_site's_Voronoi_volume_percent_over_the_crystal's": -3.9, "clean_site's_neighbours": {"Ga": 3, "N": 1}, "electron's_potential_energy_at_the_clean_site_over_the_far_atoms'_eV": -0.67, "nearest_atoms": "1 N at 1.59 Å from the defect's middle", "ang_off_its_site": 0.0, "host_atoms_that_moved_over_0.3_bonds": 0, "moment_added_to_the_cell_muB": 0.0, "charge_correction_eV": 0.05, "atoms": ["N -1.44 0.63 -0.26", "Ga 0.16 -2.16 -0.63", "Ga 0.25 -0.34 2.23", "N 0.34 -1.99 1.27", "Ga 2.22 0.91 0.86", "Ga -1.56 0.71 -2.17", "Ga -1.47 2.51 -0.16", "Ga -2.99 -0.11 0.66", "N 1.74 0.65 -2.52", "Ga 0.15 -0.44 -3.10", "N 1.73 2.66 0.62", "Ga 1.71 2.49 -1.36", "N 1.83 0.66 2.68", "Ga -1.56 0.86 2.85", "N 3.41 -0.11 -0.17"]}, "in_the_perfect_crystal": {"nearest_atoms": "4 Ga at 1.96–1.98 Å from the defect's middle", "ang_off_its_site": 0.0, "host_atoms_that_moved_over_0.3_bonds": 0, "moment_added_to_the_cell_muB": 0.0, "charge_correction_eV": 0.06, "atoms": ["Ga -1.60 0.92 0.65", "Ga 0.00 -1.85 0.65", "Ga 1.60 0.93 0.65", "Ga 0.00 0.00 -1.98", "N 1.59 0.92 -2.57", "N 0.00 -1.83 -2.57", "N -1.59 0.92 -2.57", "N -1.58 2.74 0.00", "N 1.58 -2.74 0.00", "N -3.16 0.00 0.00", "N 3.16 0.00 0.00", "N 1.58 2.74 0.00", "N -1.58 -2.74 0.00", "N -1.58 0.91 2.59", "N 0.00 -1.82 2.59", "N 1.58 0.91 2.59", "Ga 0.00 0.00 3.25"]}}, "run_times": ["r²SCAN relaxation of the host alone in the dipole's cell, with a search for lower electronic states, in our DFT code (672 atoms): 733 s on 32 vCPUs (AMD EPYC).", "a search of a defect's sites and shapes, with the learned potential PET-MAD, 2 runs (672 atoms): 252 to 316 s each on 16 vCPUs (AMD EPYC).", "r²SCAN relaxation of the defect in the dipole's cell, with a search for lower electronic states, in our DFT code, 15 runs (671 atoms): 953 to 9,270 s each on 32 vCPUs (AMD EPYC, Intel Xeon).", "relaxations with a learned potential, and not DFT, 22 runs (671 atoms): 5 to 23 s each on one shared H100.", "r²SCAN relaxation of the defect in the dipole's cell, with a search for lower electronic states, in our DFT code, 25 runs (671 atoms): 41 to 506 s each on one H100.", "HSE06 single point of the defect in the dipole's cell, with a search for lower electronic states, in our DFT code, 5 runs (671 atoms): 84 to 91 s each on one H100.", "HSE06 single point of the host alone in the dipole's cell, with a search for lower electronic states, in our DFT code (672 atoms): 83 s on one H200.", "r²SCAN relaxation of carriers that the clean core traps, in the dipole's cell, with a search for lower electronic states, in our DFT code, 8 runs (672 atoms): 875 to 9,835 s each on 32 vCPUs (AMD EPYC, AMD EPYC 9755, Intel Xeon).", "HSE06 single point of carriers that the clean core traps, in the dipole's cell, with a search for lower electronic states, in our DFT code (672 atoms): 83 s on one H200.", "HSE06 single point of carriers that the clean core traps, in the dipole's cell, with a search for lower electronic states, in our DFT code, which lacked memory, which ended unfinished, 2 runs: 1,740 to 2,451 s each on 60 vCPUs (AMD EPYC).", "HSE06 single point of carriers that the clean core traps, in the dipole's cell, with a search for lower electronic states, in our DFT code, 2 runs (672 atoms): 4,085 to 4,305 s each on 32 vCPUs (Intel Xeon).", "dielectric-dependent r²SCAN hybrid single point of the defect in the dipole's cell, with a search for lower electronic states, in our DFT code (671 atoms): 108 s on one H100.", "dielectric-dependent r²SCAN hybrid single point of the host alone in the dipole's cell, with a search for lower electronic states, in our DFT code (672 atoms): 111 s on one H100.", "r²SCAN relaxation of the host alone in the perfect supercell, with a search for lower electronic states, in our DFT code (672 atoms): 531 s on 32 vCPUs (AMD EPYC).", "r²SCAN relaxation of the defect in the perfect supercell, with a search for lower electronic states, in our DFT code, 4 runs (671 atoms): 1,043 to 4,615 s each on 32 vCPUs (AMD EPYC, Intel Xeon).", "r²SCAN relaxation of the defect in the perfect supercell, with a search for lower electronic states, in our DFT code, 3 runs (671 atoms): 38 to 80 s each on one H100.", "HSE06 single point of the defect in the perfect supercell, with a search for lower electronic states, in our DFT code, 3 runs (671 atoms): 79 to 83 s each on one H200.", "HSE06 single point of the host alone in the perfect supercell, with a search for lower electronic states, in our DFT code (672 atoms): 81 s on one H100.", "dielectric-dependent r²SCAN hybrid single point of the defect in the perfect supercell, with a search for lower electronic states, in our DFT code (671 atoms): 101 s on one H200.", "dielectric-dependent r²SCAN hybrid single point of the host alone in the perfect supercell, with a search for lower electronic states, in our DFT code (672 atoms): 99 s on one H200."]}